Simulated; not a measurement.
{"formula": "Cs2HfBr4F2", "space_group": "I4/mmm", "property": "refractive index and optical absorption", "method": {"name": "r²SCAN+rVV10 by independent particles, moved to HSE06's gap, without excitons, local fields, phonons or spin–orbit coupling", "program": "dft", "known_error": "In our tests on 54 crystals with direct gaps over 1.2 eV, it missed the refractive index measured below the gap by 3% on average, while Abbe numbers were about a quarter too high, and absorption near the edge was often only half the measured."}, "notes": ["The onsets rest on HSE06's gap, which is too narrow in such halides, and leave out excitons, which lower a real edge and so take back part of that error. In our tests on five, that gap lay from 1.5 eV under the measured edge of absorption to 0.3 above it.", "The remaining notes are on the crystal's structure and ground state.", "The gap of a halide in r²SCAN+rVV10 is typically 25 to 35% too narrow, by our tests."], "values": {"refractive_index_at_long_wavelengths": 1.73, "electronic_permittivity": 2.99, "refractive_index_at_589_nm": 1.76, "refractive_index_at_589_nm_by_polarisation": {"across c": 1.8, "along c": 1.68}, "birefringence_at_long_wavelengths": 0.095, "birefringence_at_589_nm": 0.112, "abbe_number": 32, "onset_of_direct_absorption_at_1_per_μm_eV": 4.81, "onset_above_band_gap_eV": 0.29, "onset_of_direct_absorption_at_10_per_μm_eV": 4.92, "direct_absorption_at_589_nm_per_μm": 0, "efficiency_of_an_ideal_solar_cell_0.5_μm_thick_by_direct_absorption_percent": 0.0}, "structure": {"cell": {"a": 7.539, "c": 10.222}, "sites": [["Cs", "4d", 0, 0.5, 0.25], ["Hf", "2a", 0, 0, 0], ["Br", "8h", 0.2473, 0.2473, 0], ["F", "4e", 0, 0, 0.1916]], "relaxed_in": "r²SCAN+rVV10", "starting_structure": "a calculated one, made by putting other elements into a structure from the Materials Project or the Crystallography Open Database and relaxing it with the learned potential PET-OMat"}, "ground_state": {"method": "r²SCAN+rVV10", "program": "dft", "energy_above_hull_meV_per_atom": 68, "magnetic_order": "none"}, "notes_on_the_results": {"notes": ["Every transition is moved up by 0.79 eV, which makes the least direct gap 4.55 eV, as in HSE06. That is also its band gap, to within 0.02 eV.", "The transition across r²SCAN+rVV10's least direct gap, at Γ, is forbidden or nearly so: its Kane energy 2|p|²/m is under 0.01 eV. The first transition at that point whose mean Kane energy is 1 eV or more lies 0.34 eV higher.", "Some polarisation reaches 1 per μm at 4.76 eV, and at 6.25 eV all of them do, a spread of 1.50 eV. By axis, it is first reached at 4.76 eV across c and 6.25 eV along c.", "Up to 12 eV, the mean ε₂, smoothed by 0.1 eV, has peaks of 2.4 at 5.1 eV, 2.1 at 6.8 eV and 5.6 at 9.1 eV.", "The remaining notes are on the crystal's structure and ground state.", "The crystal's relaxation began in space group Fmmm with 9 atoms in the primitive cell, and ended within 0.03 Å of the higher symmetry of space group I4/mmm."]}, "run_times": {"this_property": ["HSE06 single point with band energies (9 atoms, 16 k-points, bands at 1 k-point): 8 s on 16 vCPUs (Intel Xeon).", "r²SCAN+rVV10 single point with independent-particle optics (9 atoms, 75 k-points, 99 bands, k·p interpolation between the k-points): 26 s on 4 vCPUs (AMD EPYC).", "r²SCAN+rVV10 single point with independent-particle optics (9 atoms, 75 k-points, 1 k-point for the optics, 30 empty bands): 27 s on 4 vCPUs (Intel Xeon).", "Together these used 5.7 vCPU-minutes."]}}